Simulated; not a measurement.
{"formula": "BiGeTe3", "space_group": "P-31m", "property": "point defect", "of": {"defect": "Se on Te's site"}, "method": {"name": "r²SCAN+rVV10 supercell at one k-point, searched from several starting structures in PBEsol, corrected for its size, and set against HSE06's band edges", "program": "VASP 6.6.1, with our DFT code for the band edges and the permittivity, and pydefect 0.10.1 for the correction"}, "notes": ["An electron that might trap itself beside it wasn't sought. Only the nearest neighbours are listed, so longer bonds may be left out.", "The remaining notes are on the crystal's structure and ground state.", "Without spin–orbit coupling, the gap in r²SCAN+rVV10 of a compound of Pb, Bi or Po can be far wider than the real one, as it is in PbTe and Bi₂Te₃.", "With spin–orbit coupling a gap in r²SCAN+rVV10 is usually too narrow, so it needn't be nearer the real one than the gap without."], "caution": "Some of these results are doubtful; see the notes after them.", "values": {"host_band_gap_eV": 0.75, "stable_charges": [0], "transition_levels": [], "formation_energy_with_fermi_level_at_valence_band_top_eV": {"0": 0.01, "-2": 1.69}, "formation_energy_with_fermi_level_in_mid_gap_eV": 0.01, "growth_for_these_energies": {"favours_the_defect": "most", "chemical_potentials_from_elements_at_0_K_eV": {"Se": -0.42, "Te": -0.12}, "in_equilibrium_with": ["solid GeSe from Alexandria", "solid GeSe₂ from the Materials Project", "solid Bi₂Te₂Se from the Materials Project"]}}, "structure": {"cell": {"a": 7.359, "c": 7.258}, "sites": [["Bi", "2c", "1/3", "2/3", 0], ["Ge", "2e", 0, 0, 0.1661], ["Te", "6k", 0.3349, 0, 0.277]], "relaxed_in": "r²SCAN+rVV10", "starting_structure": "a calculated one, made by putting other elements into a structure from the Materials Project or the Crystallography Open Database and relaxing it with the learned potential PET-OMat"}, "ground_state": {"method": "r²SCAN+rVV10", "program": "our DFT code", "energy_above_hull_meV_per_atom": 0, "magnetic_order": "none"}, "notes_on_the_results": {"notes": ["Charges from +2 to −2 were calculated, in a supercell of 50 atoms whose images lie 10.3 Å apart. There, at one mean-value k-point, away from Γ, VASP relaxed 17 defect structures with PBEsol, and then, with r²SCAN+rVV10, the best at each charge that the defect held. A relaxation stops, often at its first step in the second functional, once it is predicted to gain under 4 meV more in the first or 8 meV in the second, and that gain is counted. One that runs out of steps may have up to 50 meV left. The size correction (after Kumagai and Oba) uses a static permittivity of 11 to 36 by axis, from our DFT code's perturbation theory with r²SCAN. That functional gives this crystal a direct gap of only 0.54 eV, so the permittivity is a rough one, from a coarse k-mesh that avoids the points of high symmetry.", "Aligned by the mean electrostatic potential, HSE06's valence-band top lies 0.13 eV below r²SCAN+rVV10's, and its conduction-band bottom 0.13 eV above r²SCAN+rVV10's, whose gap is 0.49 eV with the supercell's settings. Spin–orbit coupling is left out, and may narrow that gap by up to about 1 eV. Unless it is said below, a deep level stays put while those edges move, so its depth changes by that edge's shift.", "The defect is neutral at every Fermi level, with no level in the gap. No negative state was found to be stable in the gap (though the crossing (0/−2) lies only 0.09 eV inside the conduction band).", "At a charge of 0, it has 1 Ge at 2.39 Å, where Te had 1 Ge at 2.59 Å.", "At a charge of −2 it or the atoms near it can rearrange, but the best such structure that was found misses being stable by 0.18 eV where it comes nearest: it has 1 Ge at 2.65 Å and 2 Bi at 2.81 to 2.84 Å, where Te had 1 Ge at 2.59 Å, and lies 0.4 Å off the site, and 2 Ge atoms have moved 0.8 to 1.0 Å off their sites."], "on_the_method": {"known_error": "This sort of defect wasn't checked systematically, but donors' levels deeper than 0.1 eV were 0.4 eV from measured ones on average, and anion vacancies' 0.6 eV; formation energies were 0.5 eV off for Schottky and Frenkel pairs, nearly all in halides, and a like calculation of neutral oxygen vacancies was 0.8 eV off."}}, "run_times": {"this_property": ["Our DFT code, r²SCAN single point, 2 runs (10 atoms): 6 s (36 k-points) and 9 s (5×5×5 k-mesh) on 4 vCPUs (AMD EPYC).", "Our DFT code, r²SCAN single point with band energies (10 atoms, 81 k-points, bands at 66 k-points): 9 s on 16 vCPUs (AMD EPYC).", "Our DFT code, r²SCAN single point with band energies, 2 runs (10 atoms, 81 k-points): 10 s (bands at 22 k-points) and 10 s (bands at 21 k-points) on 4 vCPUs (AMD EPYC).", "Our DFT code, HSE06 single point with band energies (10 atoms, 4×4×4 k-mesh, bands at 1 k-point): 49 s on 16 vCPUs (AMD EPYC).", "Our DFT code, r²SCAN single point with band energies (10 atoms, 4×4×4 k-mesh, bands at 4 k-points): 7 s on 4 vCPUs (Intel Xeon Platinum 8488C).", "Our DFT code, r²SCAN DFPT permittivity and Born charges with their ground state (10 atoms, 3×3×3 k-mesh): 6.8 min on 4 vCPUs (Intel Xeon 6975P-C).", "Our DFT code, r²SCAN DFPT Γ-point phonons with their ground state (10 atoms, 3×3×3 k-mesh): 20 min on 4 vCPUs (AMD EPYC 9R45).", "pydefect, finite-size charge corrections, 15 runs: 2 to 3 s each on 4 vCPUs (AMD EPYC), summing to 36 s.", "Its runs, timed or not, include those on the perfect crystal, and any on an element, but not those behind its hull of competing phases."]}}